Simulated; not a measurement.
{"formula": "Cu6GaAl", "space_group": "Pmm2", "property": "optical response and colour of a metal", "method": {"name": "r²SCAN", "program": "our DFT code", "known_error": "In our tests on 21 metals, its reflectance near 633 nm missed the measured one by 4 percentage points in the median, but by 19 to 28 in copper, TiN and AuAl₂, and in an earlier test by 38 in VN."}, "notes": ["The spectrum is that of independent particles, without local fields or spin–orbit coupling. The free electrons' damping isn't calculated, but taken as 0.1 eV. The transitions between bands are smeared by 0.1 eV, and their lifetimes, which would smooth peaks and dips, are left out.", "A reflectance is a flat surface's at normal incidence, and the colour is that of its mirror reflection in daylight. They and ε are means over polarisations. The film is free-standing and has that mean ε, and the sunlight is AM1.5G. The sphere is far smaller than the wavelength, and a value for a range is a mean over photon energy. The dip is the lowest clear local minimum from 390 to 750 nm, and its place is only rough.", "r²SCAN puts the filled d bands of Cu too high, so any transitions from them begin too low, in a true metal by some tenths of an eV.", "The lowest plasmon is taken as the first energy at which ε₁ rises through zero with an ε₂ under 2, or under 5 if that zero is sharp. The strongest peak of energy loss can lie far higher. Over 8 eV ε₁ often grazes zero, so the plasmon can be many eV wide, and another zero could have counted. Its energy hasn't been tested against measurement."], "values": {"unscreened_plasma_energy_of_free_electrons_eV": 8.13, "least_unscreened_plasma_energy_over_polarisations_eV": 7.39, "polarisation_of_plasmon_and_onset": "along a", "lowest_plasmon_eV": 13.84, "interband_onset_eV": null, "reflectance_percent": {"450 nm": 33, "550 nm": 68, "633 nm": 85, "650 nm": 86}, "permittivity_at_633_nm": {"ε1": -14, "ε2": 5.0}, "dip_in_reflectance": {"wavelength_nm": 450, "reflectance_percent": 33}, "interband_ε2": {"0.5 eV": 40, "0.75 eV": 30, "1 eV": 24, "1.25 eV": 12, "1.5 eV": 7.1, "2 eV": 4.0, "3 eV": 12, "5 eV": 7.2}, "plasmonic_quality_−ε1/ε2_at_633_nm": 2.8, "colour_CIELAB": {"L*": 86, "a*": 3, "b*": 32, "C*": 32}, "sunlight_absorbed_by_an_opaque_piece_percent": 22, "daylight_through_a_10_nm_film_percent": 52, "width_of_hyperbolic_range_eV": 0.0, "absorption_of_a_small_sphere_in_water_um2_per_um3": {"400 to 700 nm": 27, "700 to 1350 nm": 1.4}, "mean_interband_ε2_from_800_to_2500_nm": 21}, "structure": {"cell": {"a": 4.192, "b": 5.155, "c": 4.475}, "sites": [["Cu", "1a", 0, 0, 0], ["Cu", "1d", 0.5, 0.5, 0.3347], ["Cu", "2g", 0, 0.2488, 0.5017], ["Cu", "2h", 0.5, 0.2503, 0.8319], ["Ga", "1b", 0, 0.5, 1.0003], ["Al", "1c", 0.5, 0, 0.3359]], "relaxed_in": "r²SCAN", "starting_structure": "a guess, made by putting other elements into another crystal's structure, and relaxing or resizing it with learned potentials"}, "ground_state": {"method": "r²SCAN", "program": "our DFT code", "energy_above_hull_meV_per_atom": 3, "magnetic_order": "none"}, "notes_on_the_results": {"notes": ["Our DFT code found the electrons' ground state again for the spectrum, with its own PAW datasets, at the structure that an earlier build had relaxed. The spectrum's ε₁ includes, at each photon energy, the part from the empty bands above those that are summed, and from the atoms' cores where their datasets allow that.", "The free electrons' plasma energy is 8.13 eV (9.1 along a, 7.4 along b and 7.8 along c). The plasmon is given for light polarised along a, where the crystal conducts best. That polarisation's ε₁ first rises through zero at 2.79 eV, but with an ε₂ of 9.7 that is too damped to count as a plasmon. The lowest zero that is sharp, or has little loss, is the plasmon at 13.84 eV. By axis, the lowest plasmons are: none under 8 eV (a zero at 2.79 eV is too damped) along a, 2.66 eV along b and none under 8 eV (a zero at 2.71 eV is too damped) along c.", "Up to 8 eV, the mean ε₂ of the transitions between bands has a local peak of 13 at 3.2 eV. For light polarised along a, the ε₂ of the transitions between bands is already over 1 at 0.3 eV, the lowest energy that is looked at, so no onset is given. A clear window, in which it stays under 1 just above the plasmon, is looked for only where the plasmon lies under 5 eV.", "Between 0.5 and 5 eV, a small sphere of it in water absorbs with its most prominent peak at 2.49 eV, where its cross-section for each volume is 52 μm² per μm³ and ε is −3.2 + 4.0i for the polarisation that absorbs most. By 5 eV that cross-section has risen further, to 71. The sphere's plasmon needs ε₁ near −3.5 and a small ε₂.", "From 2.93 eV to 3.17 eV, ε₁ is negative for one polarisation and positive for another, and that is the widest of several such stretches. But to count as hyperbolic it has to be larger in size than ε₂ in both, and no such range is 0.05 eV wide. Within that stretch it comes nearest at 3.08 eV, where ε is −1.6 + 13i along a, 1.6 + 14i along b and 1.5 + 12i along c.", "The remaining notes are on the crystal's structure and ground state.", "An estimate puts this formula's other structure higher. It rests on a stored DFT result in VASP's r²SCAN, shifted by a fit to the scale of our DFT code's r²SCAN. Only the shift depends on a structure that a learned potential relaxed."]}, "run_times": {"this_property": ["Our DFT code, r²SCAN single point with independent-particle optics (8 atoms, 588 k-points, 34 empty bands, k·p interpolation between 294 of the k-points): 26 s on 16 vCPUs (Intel Xeon)."]}}